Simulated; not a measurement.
{"formula": "FeRh2Zn", "space_group": "Fm-3m", "property": "Bader charges", "method": {"name": "r²SCAN, with Bader's analysis of the density", "program": "our DFT code", "known_error": "In our tests on over 100 crystals, our DFT code's and VASP's mean charges of an element differed by 0.01 e in the median, and by about 0.3 e at most, in perchlorates, where our DFT code's match a calculation with all the electrons."}, "notes": ["A Bader charge is not an oxidation state: in a salt it's usually smaller, and in an alloy it also counts how the atoms share the space.", "Our own script averages the atoms' charges, and gives any maximum of the density on a bond between two like atoms of a non-metal or metalloid to those atoms.", "Electrons between the atoms, as in an electride, count as an atom's unless the density has a maximum there.", "The remaining notes are on the crystal's structure and ground state.", "r²SCAN can give a metal moments that are too large, or that the real one lacks, and can choose the wrong order."], "values": {"mean_charges_e": {"Fe": 0.73, "Rh": -0.57, "Zn": 0.41}, "mean_basin_volumes_Å3": {"Fe": 10.1, "Rh": 16.2, "Zn": 10.4}}, "structure": {"cell": {"a": 5.963}, "sites": [["Fe", "4a", 0, 0, 0], ["Rh", "8c", 0.25, 0.25, 0.25], ["Zn", "4b", 0.5, 0.5, 0.5]], "relaxed_in": "r²SCAN", "starting_structure": "a calculated one from the Open Quantum Materials Database"}, "ground_state": {"method": "r²SCAN", "program": "our DFT code", "energy_above_hull_meV_per_atom": 0, "magnetic_order": "ferromagnetic"}, "run_times": {"this_property": ["Our DFT code, r²SCAN single point with Bader charges (4 atoms, 16×16×16 k-mesh, spin-polarised): 36 s on 4 vCPUs (AMD EPYC)."]}}